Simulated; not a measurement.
{"step": "CCHCHCHC* → CHCHCHC* + C*", "face": "tetragonal MoSi₂(110)", "about": "Part of a network of reactions for the thermal atomic layer deposition of MoSi2 on itself. The slab was cut from the crystal at rev-vdW-DF2's lattice (a = 3.215, c = 7.867 Å), and is 6.8 Å thick, with its lowest 50% of atoms held and Mo and Si outermost. In rev-vdW-DF2 its surface energy is 8% above that of the lowest face that was tried, (112), at chemical potentials midway between those of the film's equilibria with its two neighbouring solids. In rev-vdW-DF2's tests of this slab with Cl, CO and an adatom, a finer k-mesh than the energies' moved an energy of adsorption by up to 0.005 eV (0.2%), a wider cell (where the site was the same) by 0.007 eV (0.3%), and more held layers by 0.04 eV (2.1%), where the percentages are of those energies' mean size. The film is taken to be this form of the crystal, though it may grow in another, or be amorphous.", "method": "Plane-wave PAW DFT in our DFT code. rev-vdW-DF2 made the structures and vibrations, from starts that learned potentials proposed, and r²SCAN+rVV10, optB88-vdW and RPBE are single points on those structures. optB88-vdW is close kin to rev-vdW-DF2, so their agreement shows little, and RPBE has no dispersion, so it binds large fragments too weakly. A star marks what is adsorbed. Each fragment is alone in its cell on a clean face, where a film that grows is crowded and rough. Energies are electronic, with no zero-point energy unless they say so. The slab is Mo28Si56, with its lowest 42 atoms held, in a cell of 1.25 nm² by 25 Å, with a dipole correction. Its k-mesh is 2×2 shifted for structures and 3×3 for energies, which are extrapolated from a Gaussian smearing of 0.2 eV. Each energy had a search for lower electronic states. rev-vdW-DF2's also tested for a magnet, and the other methods have spin only where it found one. Wavenumbers are with the slab held still, so by the reduced mass the stretch of a bond to one of its atoms is too low, by up to about half where that atom is much the lighter. Reactants and products are each at their lowest found, and apart, from runs that aren't among those timed here. Atoms count as bonded within 1.22 times the sum of their covalent radii plus 0.1 Å, and hollows of different stacking aren't told apart.", "search": "The learned potential PET-MAD began 18 scans and 40 guesses with the bonds half made, and refined the lowest, which it also tried at 24 other places. Another learned potential climbed from 32 copies of the lowest tops. DFT tried 2 of the lowest paths, and a lower one may exist. Moves between sites and conformers are taken to be faster than the step. One calculator jumped between all these structures, which is the likely cause of any warning on its trajectory's energy.", "known_errors": ["Against 15 barriers of small molecules on Ru, Rh, Ir and NiAl, derived from measurements (three are those of functionals that match molecular beams, one of them RPBE), the mean absolute error was 0.41 eV (46% of the mean size) in rev-vdW-DF2, 0.50 (55%) in r²SCAN+rVV10, 0.35 (39%) in optB88-vdW and 0.16 (18%) in RPBE. On average rev-vdW-DF2 put the 7 from the gas 0.56 eV (77%) too low, the 5 splittings on the surface 0.29 eV (31%) too low and the 3 recombinations 0.28 eV (22%) too high. In rev-vdW-DF2, 29 differences between them of over 0.2 eV (0.87 on average) were 58% off, and 86% had the right sign. So rev-vdW-DF2 missed our pass mark (0.2 eV and 25%, with differences under 50% off and 85% right in sign). RPBE met it. Trends between faces are barely tested. No measured case had a halogen, a precursor or a large ligand, or was on Mo or a silicide.", "A random 162 steps were searched again on PET-MAD alone, about three times as hard and from another seed. In rev-vdW-DF2 its top was over 0.1 eV lower (about 14% of a typical barrier) in 24, and that much higher in 11. Only 10 of the lower ones were converged saddles that lead to the products, and those were at most 0.5 eV lower.", "As a test of the program alone, VASP made r²SCAN+rVV10 single points on the same structures for 1099 steps of smaller fragments without spin. Its barriers differed from our DFT code's by a mean 0.004 eV (0.6% of their mean size), and by at most 0.03."], "outcome": "The top is a saddle that was converged on DFT's forces, with a negative curvature along its mode. DFT relaxations from its two sides gave the structures before and after it. Those could stop at 0.05 eV/Å, so either may be a shelf and no true minimum.", "top_above_the_reactants_eV": {"rev-vdW-DF2": 1.15, "r²SCAN+rVV10": 1.18, "optB88-vdW": 1.12, "RPBE": 1.13, "range": "0.06 eV, 5% of their mean size (0.06 eV without RPBE)"}, "reaction_energy_eV": {"rev-vdW-DF2": 0.06, "r²SCAN+rVV10": -0.1, "optB88-vdW": 0.07, "RPBE": 0.25, "range": "0.35 eV, 292% of their mean size (0.17 eV without RPBE)", "signs": "differ"}, "rates": {"about": "By transition-state theory, at kT/h over the highest in free energy of the top and the two sides, with no tunnelling, diffusion or count of equivalent paths. Where two fragments meet, a constant is per site, and is to be multiplied by both coverages. The adsorbate's atoms vibrate harmonically on a rigid slab, with imaginary modes and those under 50 cm⁻¹ raised to that, which understates the entropy of what is loosely bound.", "°C": [200, 300, 400], "forward": {"rev-vdW-DF2_zero_point_change_to_the_top_eV": -0.06, "rev-vdW-DF2_prefactor_over_the_top_at_300_°C_per_s": "1.1e+13", "log10_rate_constant_per_s": {"rev-vdW-DF2": [1.4, 3.5, 5.0], "r²SCAN+rVV10": [1.1, 3.2, 4.7], "optB88-vdW": [1.7, 3.8, 5.2], "RPBE": [1.6, 3.7, 5.1], "range": [0.6, 0.6, 0.5], "range_without_RPBE": [0.6, 0.6, 0.5]}}, "backward": {"rev-vdW-DF2_zero_point_change_to_the_top_eV": -0.04, "rev-vdW-DF2_prefactor_over_the_top_at_300_°C_per_s": "1.3e+13", "log10_rate_constant_per_s": {"rev-vdW-DF2": [1.9, 3.9, 5.3], "r²SCAN+rVV10": [-0.1, 2.2, 3.9], "optB88-vdW": [2.3, 4.2, 5.6], "RPBE": [4.1, 5.7, 6.8], "range": [4.2, 3.5, 2.9], "range_without_RPBE": [2.4, 2.0, 1.7]}}}, "in_rev-vdW-DF2": {"apart": {"CCHCHCHC*": "C to 2 Mo and 2 Si; C to 1 Mo; C to 1 Mo and 2 Si", "C*": "C to 2 Mo and 2 Si", "CHCHCHC*": "C to 2 Mo and 2 Si; C to 1 Mo (×2); C to 1 Mo and 1 Si"}, "along_the_path": {"before": {"eV_against_the_top_on_the_structures_mesh": -1.04, "parting_C6–C8_Å": 1.46, "bonded": "C to 2 Mo and 2 Si; C to 1 Mo; C to 1 Mo and 2 Si"}, "top": {"eV_against_the_top_on_the_structures_mesh": 0.0, "parting_C6–C8_Å": 2.25, "bonded": "C to 2 Mo and 2 Si (×2); C to 1 Mo"}, "after": {"eV_against_the_top_on_the_structures_mesh": -0.13, "parting_C6–C8_Å": 2.88, "bonded": "C to 2 Mo and 2 Si (×2); C to 1 Mo"}}, "at_the_top": {"bonds_to_the_slab_Å": {"C1–Si(s)": [1.87, 1.88], "C1–Mo(s)": [2.52, 2.61], "C6–Mo(s)": [2.13], "C8–Si(s)": [1.8, 1.8], "C8–Mo(s)": [2.4, 2.43]}, "own_bonds_Å": {"C1–C2": 1.44, "C2–H3": 1.09, "C2–C4": 1.38, "C4–H5": 1.1, "C4–C6": 1.43, "C6–H7": 1.09}, "bader_charge_e": -3.7, "bader_charges_e": {"C1": -1.56, "C2": -0.01, "H3": 0.04, "C4": -0.01, "H5": 0.02, "C6": -0.28, "H7": 0.03, "C8": -1.92}, "work_function_eV": {"clean": 4.45, "with_it": 4.43}, "d_band_centre_of_the_bonded_atoms_when_clean_eV": -0.11, "largest_move_of_a_slab_atom_Å": 0.27, "wavenumbers_cm-1": "241i 122 190 254 331 392 435 466 525 597 735 765 812 852 922 1041 1127 1159 1209 1376 1454 3017 3036 3049", "structure_Å": "C1 0.00 0.00 1.19; C2 -0.17 -0.24 2.59; H3 0.00 0.57 3.31; C4 -0.56 -1.49 3.02; H5 -0.72 -1.67 4.09; C6 -0.70 -2.55 2.09; H7 -0.88 -3.54 2.54; C8 -2.58 -2.97 0.92; Si(s) 1.40 -0.24 -0.03; Si(s) -1.36 0.35 -0.06; Mo(s) -0.47 -2.17 0.00; Mo(s) 0.45 2.23 -0.10; Si(s) -3.11 -1.48 0.04; Si(s) -2.07 -4.46 0.03; Mo(s) -4.62 -3.71 -0.09"}}, "run_times": ["a search for a fragment's poses with the learned potential PET-MAD (92 atoms): 660 s on 16 vCPUs (AMD EPYC).", "a search for a step's saddles with the learned potential PET-MAD (92 atoms): 673 s on 16 vCPUs (Intel Xeon).", "rev-vdW-DF2 search for a saddle and its ends in our DFT code, with the learned potential PET-MAD choosing the steps (92 atoms): 429 s on 16 vCPUs (AMD EPYC).", "rev-vdW-DF2 relaxation of a slab in our DFT code (84 atoms): 23 s on 16 vCPUs (AMD EPYC).", "rev-vdW-DF2 single point on a slab in our DFT code, with a search for lower electronic states, 3 runs (84 to 92 atoms): 23 to 313 s each on 16 vCPUs (AMD EPYC).", "r²SCAN+rVV10 single point on a slab in our DFT code, with a search for lower electronic states, 2 runs (84 to 92 atoms): 89 to 177 s each on 16 vCPUs (AMD EPYC, Intel Xeon).", "optB88-vdW single point on a slab in our DFT code, with a search for lower electronic states, 2 runs (84 to 92 atoms): 34 to 79 s each on 16 vCPUs (AMD EPYC, Intel Xeon).", "RPBE single point on a slab in our DFT code, with a search for lower electronic states, 2 runs (84 to 92 atoms): 37 to 39 s each on 16 vCPUs (AMD EPYC).", "searches for saddles and their ends with a learned potential, and not DFT (92 atoms): 18 s on one shared H100.", "rev-vdW-DF2 force constants of an adsorbate by finite differences in our DFT code, 2 runs (92 atoms): 942 to 1,445 s each on 16 vCPUs (Intel Xeon)."]}